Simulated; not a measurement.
{"formula": "NiNb2O6", "space_group": "Pbcn", "property": "Raman spectrum", "method": {"name": "harmonic modes at Γ, from force constants by displacements in r²SCAN+U, and Raman tensors by perturbation theory in PBEsol, with Placzek's formula for a powder's areas at 532 nm and 300 K, off resonance", "program": "The DFT code, with our own scripts for the modes, their symmetries and their areas", "known_error": "In our tests on 11 magnets with a gap, ten of them with a U, half of 62 measured Raman lines were met within 1.2%, and nine in ten within 3.8%."}, "notes": ["Strongest means of largest area. Widths aren't calculated, and a narrow line may stand taller.", "At third order the DFT code takes a magnet only in a GGA without a U, whose gap is usually far too narrow, and the response may then be several times too large. So the lines' areas, the permittivity and any longitudinal frequency are unsettled, and nothing that rests on them counts as a value.", "Only a few kinds of bond are examined in naming a mode's motion, so it may also stretch others.", "Scattering by magnons is left out.", "The remaining notes are on the crystal's structure and ground state.", "In our tests on oxides of divalent Mn or Ni, the gap in r²SCAN with a U was mostly too narrow, by up to 1.8 eV.", "r²SCAN+U can choose the wrong magnetic order, or give one to a crystal that really has none."], "caution": "Some of these results are doubtful; see the notes after them.", "values": {"lines_allowed_by_symmetry": 54, "strongest_line_cm-1": null, "strongest_line_percent_of_area": null, "strongest_line_efficiency_1e-9_per_cm_per_sr": null, "total_efficiency_1e-9_per_cm_per_sr": null, "lines": [{"frequency_cm-1": 77, "symmetry": "B3g", "area_percent_of_strongest": null, "kinetic_energy_and_motion": "Nb 78%, O 21%"}, {"frequency_cm-1": 82, "symmetry": "Ag", "area_percent_of_strongest": null, "kinetic_energy_and_motion": "Nb 77%, O 23%"}, {"frequency_cm-1": 129, "symmetry": "B2g", "area_percent_of_strongest": null, "kinetic_energy_and_motion": "Nb 73%, O 27%"}, {"frequency_cm-1": 144, "symmetry": "B1g", "area_percent_of_strongest": null, "kinetic_energy_and_motion": "Nb 64%, O 27%"}, {"frequency_cm-1": 149, "symmetry": "B3g", "area_percent_of_strongest": null, "kinetic_energy_and_motion": "Nb 77%"}, {"frequency_cm-1": 151, "symmetry": "B2g", "area_percent_of_strongest": null, "kinetic_energy_and_motion": "Nb 59%, Ni 22%, O 19%"}, {"frequency_cm-1": 158, "symmetry": "Ag", "area_percent_of_strongest": null, "kinetic_energy_and_motion": "Nb 47%, Ni 38%"}, {"frequency_cm-1": 174, "symmetry": "B1g", "area_percent_of_strongest": null, "kinetic_energy_and_motion": "Ni 56%, Nb 29%"}, {"frequency_cm-1": 183, "symmetry": "B3g", "area_percent_of_strongest": null, "kinetic_energy_and_motion": "Ni 61%, O 29%"}, {"frequency_cm-1": 194, "symmetry": "B1g", "area_percent_of_strongest": null, "kinetic_energy_and_motion": "Nb 45%, O 33%, Ni 22%"}, {"frequency_cm-1": 201, "symmetry": "B2g", "area_percent_of_strongest": null, "kinetic_energy_and_motion": "Ni 46%, Nb 39%, O 15%"}, {"frequency_cm-1": 207, "symmetry": "B3g", "area_percent_of_strongest": null, "kinetic_energy_and_motion": "Ni 51%, O 40%"}, {"frequency_cm-1": 211, "symmetry": "B1g", "area_percent_of_strongest": null, "kinetic_energy_and_motion": "Nb 50%, Ni 38%"}, {"frequency_cm-1": 212, "symmetry": "Ag", "area_percent_of_strongest": null, "kinetic_energy_and_motion": "O 50%, Nb 27%, Ni 23%"}, {"frequency_cm-1": 222, "symmetry": "B3g", "area_percent_of_strongest": null, "kinetic_energy_and_motion": "O 51%, Ni 26%, Nb 23%"}, {"frequency_cm-1": 225, "symmetry": "Ag", "area_percent_of_strongest": null, "kinetic_energy_and_motion": "O 64%, Nb 34%"}, {"frequency_cm-1": 241, "symmetry": "B1g", "area_percent_of_strongest": null, "kinetic_energy_and_motion": "Nb 48%, O 36%, Ni 15%"}, {"frequency_cm-1": 249, "symmetry": "Ag", "area_percent_of_strongest": null, "kinetic_energy_and_motion": "O 42%, Nb 29%, Ni 29%"}, {"frequency_cm-1": 254, "symmetry": "B2g", "area_percent_of_strongest": null, "kinetic_energy_and_motion": "Nb 58%, Ni 22%, O 20%"}, {"frequency_cm-1": 273, "symmetry": "B2g", "area_percent_of_strongest": null, "kinetic_energy_and_motion": "O 82%, Nb 17%"}, {"frequency_cm-1": 279, "symmetry": "B1g", "area_percent_of_strongest": null, "kinetic_energy_and_motion": "O 47%, Ni 39%"}, {"frequency_cm-1": 281, "symmetry": "B3g", "area_percent_of_strongest": null, "kinetic_energy_and_motion": "O 97%"}, {"frequency_cm-1": 294, "symmetry": "B3g", "area_percent_of_strongest": null, "kinetic_energy_and_motion": "Ni 44%, O 31%, Nb 25%"}, {"frequency_cm-1": 296, "symmetry": "B2g", "area_percent_of_strongest": null, "kinetic_energy_and_motion": "O 94%"}, {"frequency_cm-1": 302, "symmetry": "Ag", "area_percent_of_strongest": null, "kinetic_energy_and_motion": "O 74%, Nb 25%"}, {"frequency_cm-1": 312, "symmetry": "Ag", "area_percent_of_strongest": null, "kinetic_energy_and_motion": "O 83%"}, {"frequency_cm-1": 319, "symmetry": "B1g", "area_percent_of_strongest": null, "kinetic_energy_and_motion": "O 93%"}, {"frequency_cm-1": 331, "symmetry": "B2g", "area_percent_of_strongest": null, "kinetic_energy_and_motion": "O 90%"}, {"frequency_cm-1": 344, "symmetry": "B1g", "area_percent_of_strongest": null, "kinetic_energy_and_motion": "O 73%, Ni 16%"}, {"frequency_cm-1": 350, "symmetry": "B3g", "area_percent_of_strongest": null, "kinetic_energy_and_motion": "O 72%, Nb 25%"}, {"frequency_cm-1": 351, "symmetry": "Ag", "area_percent_of_strongest": null, "kinetic_energy_and_motion": "O 95%"}, {"frequency_cm-1": 379, "symmetry": "B3g", "area_percent_of_strongest": null, "kinetic_energy_and_motion": "O 93%"}, {"frequency_cm-1": 400, "symmetry": "B1g", "area_percent_of_strongest": null, "kinetic_energy_and_motion": "O 93%"}, {"frequency_cm-1": 400, "symmetry": "B2g", "area_percent_of_strongest": null, "kinetic_energy_and_motion": "O 99%"}, {"frequency_cm-1": 406, "symmetry": "Ag", "area_percent_of_strongest": null, "kinetic_energy_and_motion": "O 85%, Nb 15%"}, {"frequency_cm-1": 419, "symmetry": "B3g", "area_percent_of_strongest": null, "kinetic_energy_and_motion": "O 80%, Nb 19%; stretches Nb–O"}, {"frequency_cm-1": 441, "symmetry": "B1g", "area_percent_of_strongest": null, "kinetic_energy_and_motion": "O 100%"}, {"frequency_cm-1": 455, "symmetry": "B3g", "area_percent_of_strongest": null, "kinetic_energy_and_motion": "O 92%"}, {"frequency_cm-1": 459, "symmetry": "B2g", "area_percent_of_strongest": null, "kinetic_energy_and_motion": "O 93%; stretches Nb–O"}, {"frequency_cm-1": 476, "symmetry": "Ag", "area_percent_of_strongest": null, "kinetic_energy_and_motion": "O 98%; stretches Nb–O"}, {"frequency_cm-1": 488, "symmetry": "B2g", "area_percent_of_strongest": null, "kinetic_energy_and_motion": "O 96%; stretches Nb–O"}, {"frequency_cm-1": 497, "symmetry": "B1g", "area_percent_of_strongest": null, "kinetic_energy_and_motion": "O 92%; stretches Nb–O"}, {"frequency_cm-1": 520, "symmetry": "Ag", "area_percent_of_strongest": null, "kinetic_energy_and_motion": "O 96%; stretches Nb–O"}, {"frequency_cm-1": 559, "symmetry": "B1g", "area_percent_of_strongest": null, "kinetic_energy_and_motion": "O 94%; stretches Nb–O"}, {"frequency_cm-1": 599, "symmetry": "B3g", "area_percent_of_strongest": null, "kinetic_energy_and_motion": "O 97%; stretches Nb–O"}, {"frequency_cm-1": 631, "symmetry": "B2g", "area_percent_of_strongest": null, "kinetic_energy_and_motion": "O 87%; stretches Nb–O"}, {"frequency_cm-1": 644, "symmetry": "Ag", "area_percent_of_strongest": null, "kinetic_energy_and_motion": "O 86%; stretches Nb–O"}, {"frequency_cm-1": 673, "symmetry": "B1g", "area_percent_of_strongest": null, "kinetic_energy_and_motion": "O 90%; stretches Nb–O"}, {"frequency_cm-1": 704, "symmetry": "B3g", "area_percent_of_strongest": null, "kinetic_energy_and_motion": "O 87%; stretches Nb–O"}, {"frequency_cm-1": 816, "symmetry": "B1g", "area_percent_of_strongest": null, "kinetic_energy_and_motion": "O 95%; stretches Nb–O"}, {"frequency_cm-1": 820, "symmetry": "B2g", "area_percent_of_strongest": null, "kinetic_energy_and_motion": "O 91%; stretches Nb–O"}, {"frequency_cm-1": 824, "symmetry": "B3g", "area_percent_of_strongest": null, "kinetic_energy_and_motion": "O 96%; stretches Nb–O"}, {"frequency_cm-1": 876, "symmetry": "Ag", "area_percent_of_strongest": null, "kinetic_energy_and_motion": "O 88%; stretches Nb–O"}, {"frequency_cm-1": 878, "symmetry": "B2g", "area_percent_of_strongest": null, "kinetic_energy_and_motion": "O 87%; stretches Nb–O"}], "optical_modes_by_where_symmetry_allows_them": {"Raman": "13Ag + 14B1g + 13B2g + 14B3g", "infrared": "13B1u + 12B2u + 13B3u", "neither Raman nor infrared": "13Au"}, "mean_electronic_permittivity_in_PBEsol": null}, "structure": {"cell": {"a": 14.085, "b": 5.701, "c": 5.021}, "sites": [["Ni", "4c", 0, 0.1546, 0.25], ["Nb", "8d", 0.1589, 0.3173, 0.7456], ["O", "8d", 0.0787, 0.1155, 0.9109], ["O", "8d", 0.0945, 0.3929, 0.4214], ["O", "8d", 0.2442, 0.3763, 0.0751]], "relaxed_in": "r²SCAN+U (U = 2.4 eV on Ni)", "starting_structure": "a measured one from the Crystallography Open Database"}, "measured": ["The measured highest Raman-active phonon that isn't an LO mode is 882 cm⁻¹, at room temperature, by Raman spectroscopy, on a powder (Peña et al., arXiv:2008.10629, 2020).", "A measured frequency includes anharmonicity, which a harmonic one leaves out, and a mode that the measurement doesn't see can lie higher."], "ground_state": {"method": "r²SCAN+U", "program": "dft", "energy_above_hull_meV_per_atom": 0, "magnetic_order": "ferromagnetic", "kind_of_order_is_decided_in_this_method": false}, "notes_on_the_results": {"notes": ["By the unsettled areas, the line of largest area, at 876 cm⁻¹ and of symmetry Ag, has an efficiency of 4125 × 10⁻⁹ per cm and steradian, and 46% of the area of all the lines. Together, they have 8944 × 10⁻⁹ per cm and steradian.", "In the vibration at 876 cm⁻¹, with the largest move of an atom taken as 0.1 Å, the first-order changes of length include −0.01 to +0.11 Å for Nb–O (1.81 to 2.08 Å long, and changing most at 1.81) and −0.07 to −0.03 Å for Ni–O (2.04 to 2.09 Å long, and changing most at 2.06).", "With a least direct gap of only 1.11 eV in PBEsol, the Raman strengths are rough, and in our test a gap of 1.2 eV gave ZnO the wrong strongest line. They grow fast as a gap narrows, so any error in the gap shows in them, and a laser of 2.33 eV that is near the real gap, or above it, gives other strengths, by resonance.", "A separate calculation of its harmonic spectrum, by frozen waves, found no imaginary mode at its own wavevectors.", "The remaining notes are on the crystal's structure and ground state.", "The magnetic order is undecided, since the lowest states are too close to rank with confidence.", "The gap depends on the order: in r²SCAN+U and on the same k-points, another state, with opposed spins and no net moment, has a gap that is 0.15 eV wider."]}, "run_times": {"this_property": ["r²SCAN+U finite-difference Γ-point phonons with their ground state (36 atoms, 24 k-points, spin-polarised): 24 min on 16 vCPUs (AMD EPYC).", "PBEsol single point (36 atoms, 24 k-points, spin-polarised): 31 s on 4 vCPUs (AMD EPYC).", "PBEsol single point (36 atoms, 100 k-points, spin-polarised): 22 s on 16 vCPUs (AMD EPYC).", "PBEsol DFPT Raman tensors and χ⁽²⁾ with their ground state (36 atoms, 40 k-points, 256-point k-mesh for the field's response in a reduced basis, spin-polarised): 68 min on 32 vCPUs (AMD EPYC).", "PBEsol single point with band energies, 2 runs (36 atoms, 100 k-points, spin-polarised): 45 s (bands at 48 k-points) and 47 s (bands at 28 k-points) on 16 vCPUs (AMD EPYC).", "Together these used 44 vCPU-hours."]}}